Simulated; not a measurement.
{"material": "amorphous Ta₂Zr₂O₉ on Ge", "family": "amorphous insulators on silicon, germanium and other cubic channels", "design": {"channel": "Ge", "host": "Ta", "guest": "Zr", "share": 0.5, "nitrogen": 0}, "what": "one cell of amorphous Ta₂Zr₂O₉", "formula": "Ta16Zr16O72", "method": "Quenched from the melt with the learned potential PET-MAD, which also gave the vibrations, and relaxed with its cell in r²SCAN (our DFT code). The gap with vibrations is from one snapshot, so its difference from the gap at rest is noisy. A gap is at Γ. It passes over one filled level for every 20 anions, and up to as many empty ones that are spread over fewer than ten atoms. The optical permittivity is from r²SCAN in VASP.", "check_against_measurements": {"summary": "This method failed its check, against internal photoemission from one group on 12 channels and photoemission from seven groups on silicon. Between channels, a change in the insulator's conduction edge over the channel's valence edge was 0.68 eV off (root mean square), where 0.5 was allowed and predicting no change gives 0.70. A change of insulator was 0.69 eV off for electrons, against 0.64, and 0.87 for holes, against 0.92. Without silica, both were about twice as far off as predicting no change. Against internal photoemission, the conduction edges of insulators other than silica lay 0.5 eV too low on silicon, on average, and 0.5 eV too high on germanium. Barriers for holes were 0.7 eV too high on average, and Al₂O₃'s and HfO₂'s on silicon 0.9 to 2.3 eV too high. Nine of the alloy channels weren't compared, SiGe among them. The channel's gap, which the barrier for electrons subtracts, is unchecked, as are the density, the permittivity and the bonds.", "properties": {}}, "caveats": ["By our own rule, a cell is partly crystallised if its cations' strongest Bragg peak is over half a perfect crystal's. Glassy ones have 0.15 to 0.4 of it, and some lie between.", "The hybrid's gaps of these glasses can miss those of real films by about 2 eV either way. Silica's is 9.9 eV against a measured 8.9 (Afanas'ev and Stesmans, 2000)."], "quench_ps": 13.8, "partly_crystallised": false, "density_g_cm3": 6.383, "optical_permittivity_zz": 4.323, "gap_ev": {"r2scan": 4.218, "hse06": 5.298, "dielectric_dependent_pbe0": 5.892, "dielectric_dependent_pbe0_with_vibrations": 5.636}, "cations": {"Ta": {"anions_around": 6.0, "median_bond_angstrom": 1.988}, "Zr": {"anions_around": 6.25, "median_bond_angstrom": 2.123}}, "largest_force_left_ev_angstrom": 0.044, "structure_from_learned_potential": {"lattice_angstrom": [[11.268, 0.0, 0.0], [0.0, 11.268, 0.0], [0.0, 0.0, 11.268]], "sites_fractional": [["O", 0.1481, 0.4943, 0.5641], ["O", 0.6293, 0.0937, 0.3221], ["Zr", 0.4605, 0.7574, 0.4843], ["O", 0.7343, 0.3284, 0.9167], ["Ta", 0.1279, 0.7971, 0.5543], ["O", 0.7668, 0.9733, 0.1403], ["O", 0.6427, 0.6854, 0.432], ["O", 0.0525, 0.6027, 0.1164], ["O", 0.9175, 0.7779, 0.5702], ["O", 0.9364, 0.9177, 0.7621], ["O", 0.6063, 0.3609, 0.1131], ["O", 0.7095, 0.8557, 0.594], ["Zr", 0.4671, 0.0461, 0.3765], ["O", 0.0027, 0.035, 0.9783], ["O", 0.9669, 0.0864, 0.2048], ["Zr", 0.921, 0.8995, 0.0758], ["Ta", 0.9621, 0.6439, 0.9785], ["O", 0.483, 0.7888, 0.7252], ["Zr", 0.4936, 0.5887, 0.7604], ["O", 0.0004, 0.25, 0.8974], ["Zr", 0.423, 0.77, 0.1826], ["O", 0.3338, 0.1646, 0.7222], ["Ta", 0.8307, 0.8054, 0.7231], ["Ta", 0.3668, 0.499, 0.306], ["O", 0.0284, 0.8055, 0.946], ["Zr", 0.1396, 0.6885, 0.2466], ["O", 0.1958, 0.2681, 0.3079], ["O", 0.1784, 0.3087, 0.0584], ["O", 0.7943, 0.2177, 0.3972], ["O", 0.5817, 0.6767, 0.1816], ["O", 0.145, 0.9872, 0.4452], ["O", 0.1201, 0.5619, 0.9047], ["O", 0.9245, 0.2426, 0.6136], ["Ta", 0.3028, 0.2196, 0.1869], ["O", 0.1767, 0.1053, 0.1299], ["O", 0.6755, 0.5974, 0.6822], ["Zr", 0.4898, 0.2375, 0.6359], ["Ta", 0.5862, 0.9364, 0.6894], ["O", 0.5156, 0.2304, 0.8298], ["O", 0.9636, 0.4424, 0.7388], ["O", 0.3008, 0.6196, 0.1417], ["Ta", 0.6901, 0.5994, 0.2789], ["Ta", 0.8002, 0.0775, 0.2633], ["O", 0.848, 0.7354, 0.0548], ["Ta", 0.3839, 0.122, 0.8794], ["O", 0.8686, 0.6643, 0.8111], ["O", 0.5427, 0.4779, 0.3259], ["Ta", 0.85, 0.3341, 0.4962], ["O", 0.0991, 0.6932, 0.6793], ["O", 0.6043, 0.0975, 0.6602], ["O", 0.9865, 0.3902, 0.4178], ["O", 0.3998, 0.2013, 0.0301], ["Zr", 0.5359, 0.3613, 0.9507], ["Zr", 0.2408, 0.4829, 0.0275], ["O", 0.2852, 0.7733, 0.5248], ["O", 0.4749, 0.6048, 0.5695], ["O", 0.1852, 0.5205, 0.3187], ["O", 0.0979, 0.1177, 0.7347], ["O", 0.3104, 0.5789, 0.7401], ["Zr", 0.1049, 0.9448, 0.8393], ["O", 0.3216, 0.0576, 0.2713], ["O", 0.0754, 0.7374, 0.405], ["O", 0.0321, 0.8516, 0.2012], ["Zr", 0.2118, 0.0941, 0.5868], ["Ta", 0.0408, 0.2804, 0.7378], ["O", 0.9439, 0.3091, 0.1135], ["O", 0.4759, 0.9843, 0.8349], ["O", 0.3383, 0.4085, 0.4387], ["O", 0.1819, 0.3669, 0.7647], ["O", 0.2431, 0.8203, 0.8593], ["Zr", 0.1481, 0.9818, 0.2671], ["O", 0.8681, 0.4986, 0.9663], ["Ta", 0.044, 0.1928, 0.0518], ["Ta", 0.1563, 0.3859, 0.4382], ["O", 0.4792, 0.8704, 0.3215], ["Ta", 0.1567, 0.5361, 0.7311], ["O", 0.3769, 0.4436, 0.9329], ["Ta", 0.401, 0.8239, 0.8864], ["O", 0.2492, 0.833, 0.2334], ["O", 0.823, 0.6982, 0.2971], ["O", 0.6117, 0.5058, 0.876], ["Zr", 0.8015, 0.8008, 0.4396], ["O", 0.4214, 0.8798, 0.0438], ["O", 0.3901, 0.6623, 0.3428], ["Zr", 0.6184, 0.2921, 0.302], ["O", 0.5056, 0.4124, 0.6772], ["O", 0.3801, 0.1337, 0.5117], ["O", 0.7737, 0.4947, 0.1778], ["O", 0.1473, 0.2563, 0.5528], ["O", 0.3489, 0.397, 0.1709], ["O", 0.8331, 0.961, 0.3822], ["O", 0.4981, 0.9296, 0.5365], ["Ta", 0.7885, 0.3664, 0.0711], ["O", 0.1659, 0.9281, 0.6622], ["O", 0.7456, 0.4592, 0.4082], ["Zr", 0.7832, 0.4868, 0.7896], ["O", 0.7514, 0.3948, 0.6287], ["O", 0.7014, 0.8809, 0.8076], ["O", 0.5761, 0.3011, 0.4849], ["O", 0.4547, 0.226, 0.2779], ["O", 0.4479, 0.6729, 0.9216], ["O", 0.2406, 0.0487, 0.91], ["Zr", 0.6092, 0.4859, 0.5364], ["O", 0.7543, 0.2274, 0.1806]]}, "structure_after_r2scan": {"lattice_angstrom": [[11.073, -0.164, 0.215], [-0.164, 11.151, 0.225], [0.215, 0.225, 11.614]], "sites_fractional": [["O", 0.1388, 0.4874, 0.5528], ["O", 0.619, 0.1006, 0.3136], ["Zr", 0.4572, 0.7582, 0.5056], ["O", 0.7295, 0.3313, 0.9109], ["Ta", 0.1219, 0.7978, 0.5522], ["O", 0.7912, 0.9766, 0.1417], ["O", 0.636, 0.6762, 0.4398], ["O", 0.092, 0.6046, 0.1004], ["O", 0.9259, 0.8112, 0.567], ["O", 0.9467, 0.8979, 0.7684], ["O", 0.6036, 0.3617, 0.095], ["O", 0.7013, 0.8497, 0.6034], ["Zr", 0.4498, 0.0629, 0.3539], ["O", 0.0026, 0.0308, 0.9771], ["O", 0.973, 0.062, 0.2785], ["Zr", 0.9249, 0.8857, 0.0733], ["Ta", 0.9848, 0.6409, 0.9702], ["O", 0.505, 0.7761, 0.8093], ["Zr", 0.4497, 0.5965, 0.7985], ["O", 0.9792, 0.2374, 0.8612], ["Zr", 0.4386, 0.7702, 0.2219], ["O", 0.3401, 0.1344, 0.7045], ["Ta", 0.8296, 0.7908, 0.7212], ["Ta", 0.3746, 0.4927, 0.3056], ["O", 0.0527, 0.8005, 0.9398], ["Zr", 0.1442, 0.6909, 0.2511], ["O", 0.1855, 0.2706, 0.2959], ["O", 0.1846, 0.3292, 0.044], ["O", 0.8044, 0.2256, 0.3637], ["O", 0.5981, 0.6798, 0.2032], ["O", 0.1636, 0.9753, 0.4474], ["O", 0.1181, 0.5447, 0.8916], ["O", 0.8945, 0.2339, 0.6049], ["Ta", 0.2867, 0.2343, 0.1729], ["O", 0.1533, 0.1164, 0.1253], ["O", 0.7562, 0.6246, 0.6643], ["Zr", 0.5005, 0.2353, 0.6175], ["Ta", 0.5907, 0.9372, 0.7084], ["O", 0.4954, 0.239, 0.8095], ["O", 0.9619, 0.4386, 0.7274], ["O", 0.323, 0.6279, 0.1673], ["Ta", 0.7032, 0.5871, 0.2897], ["Ta", 0.8056, 0.0746, 0.2707], ["O", 0.8676, 0.7154, 0.064], ["Ta", 0.3684, 0.1222, 0.8684], ["O", 0.8832, 0.6624, 0.828], ["O", 0.5473, 0.4639, 0.3121], ["Ta", 0.8095, 0.3231, 0.4939], ["O", 0.0828, 0.6802, 0.6689], ["O", 0.6162, 0.0949, 0.6607], ["O", 0.9655, 0.3846, 0.4278], ["O", 0.399, 0.2042, 0.0113], ["Zr", 0.5364, 0.3515, 0.9379], ["Zr", 0.2524, 0.5161, 0.0321], ["O", 0.2794, 0.7507, 0.529], ["O", 0.5084, 0.6441, 0.6302], ["O", 0.1795, 0.5188, 0.3167], ["O", 0.0802, 0.1028, 0.7088], ["O", 0.2974, 0.5696, 0.7225], ["Zr", 0.0971, 0.9625, 0.833], ["O", 0.3135, 0.0633, 0.2436], ["O", 0.0758, 0.7434, 0.4036], ["O", 0.0456, 0.8499, 0.1887], ["Zr", 0.217, 0.0845, 0.5795], ["Ta", 0.0268, 0.2655, 0.7062], ["O", 0.9429, 0.281, 0.0785], ["O", 0.4895, 0.9933, 0.8518], ["O", 0.3271, 0.3958, 0.4292], ["O", 0.1723, 0.3512, 0.7359], ["O", 0.2747, 0.9432, 0.9011], ["Zr", 0.141, 0.9846, 0.2706], ["O", 0.8733, 0.4927, 0.9729], ["Ta", 0.0682, 0.2027, 0.0001], ["Ta", 0.1359, 0.3848, 0.4303], ["O", 0.4772, 0.8796, 0.3555], ["Ta", 0.1383, 0.5211, 0.7173], ["O", 0.3909, 0.4608, 0.9264], ["Ta", 0.4035, 0.8385, 0.9267], ["O", 0.2596, 0.8323, 0.2489], ["O", 0.8329, 0.6941, 0.3096], ["O", 0.6049, 0.5057, 0.8342], ["Zr", 0.7954, 0.7912, 0.4516], ["O", 0.4654, 0.8605, 0.0685], ["O", 0.4048, 0.6469, 0.3675], ["Zr", 0.6222, 0.2896, 0.2781], ["O", 0.4924, 0.4092, 0.6337], ["O", 0.3897, 0.1367, 0.4964], ["O", 0.7699, 0.4599, 0.1993], ["O", 0.1359, 0.2424, 0.5385], ["O", 0.3443, 0.4097, 0.1605], ["O", 0.7751, 0.9462, 0.3822], ["O", 0.4665, 0.9022, 0.6061], ["Ta", 0.7895, 0.358, 0.0624], ["O", 0.1777, 0.9161, 0.6661], ["O", 0.7488, 0.4819, 0.4322], ["Zr", 0.798, 0.489, 0.7926], ["O", 0.7398, 0.3945, 0.6456], ["O", 0.7167, 0.875, 0.8108], ["O", 0.6222, 0.2825, 0.4775], ["O", 0.4462, 0.2362, 0.2603], ["O", 0.3332, 0.6815, 0.9371], ["O", 0.1985, 0.1463, 0.8914], ["Zr", 0.6303, 0.5207, 0.5731], ["O", 0.7454, 0.2123, 0.1617]]}, "run_times": ["r²SCAN and HSE06 on the channel's crystal in our DFT code (8 atoms): 44 s on 16 vCPUs (Intel Xeon).", "melt, quench and vibrations of the glass with PET-MAD, 6 runs (104 atoms): 978 to 2,252 s each on 4 vCPUs (AMD EPYC, Intel Xeon).", "r²SCAN relaxation of the glass in our DFT code, 6 runs (104 atoms): 138 to 628 s each on 16 vCPUs (AMD EPYC, Intel Xeon).", "levels of the glass in our DFT code, once with HSE06 and twice with dielectric-dependent PBE0, 6 runs (104 atoms): 210 to 450 s each on 16 vCPUs (AMD EPYC).", "melt and quench of the insulator on the channel with PET-MAD, 10 runs (221 atoms): 665 to 1,558 s each on 16 vCPUs (AMD EPYC, Intel Xeon).", "r²SCAN relaxation of the stack in our DFT code, 10 runs (221 atoms): 251 to 601 s each on 16 vCPUs (AMD EPYC, Intel Xeon)."]}